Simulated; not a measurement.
{"step": "SiF3CH3* → CH3* + SiF3*", "face": "tetragonal WSi₂(112)", "about": "Part of a network of reactions for the thermal atomic layer deposition of WSi2 on itself. The slab was cut from the crystal at rev-vdW-DF2's lattice (a = 3.226, c = 7.858 Å), and is 8.4 Å thick, with its lowest 57% of atoms held and Si outermost. In rev-vdW-DF2 it had the lowest surface energy of 19 endings of 9 low-index faces that aren't polar, each in its smallest cell, at chemical potentials midway between those of the film's equilibria with its two neighbouring solids. In rev-vdW-DF2's tests of this slab with Cl, CO and an adatom, a finer k-mesh than the energies' moved an energy of adsorption by up to 0.005 eV (0.3%), a wider cell (where the site was the same) by 0.04 eV (2.4%), and more held layers by 0.09 eV (5.5%), where the percentages are of those energies' mean size. Its outer atoms shift off their symmetric places, in patterns that lie within 0.02 eV a cell of one another. The film is taken to be this form of the crystal, though it may grow in another, or be amorphous.", "method": "Plane-wave PAW DFT in our DFT code. rev-vdW-DF2 made the structures and vibrations, from starts that learned potentials proposed, and r²SCAN+rVV10, optB88-vdW and RPBE are single points on those structures. optB88-vdW is close kin to rev-vdW-DF2, so their agreement shows little, and RPBE has no dispersion, so it binds large fragments too weakly. A star marks what is adsorbed. Each fragment is alone in its cell on a clean face, where a film that grows is crowded and rough. Energies are electronic, with no zero-point energy unless they say so. The slab is W24Si60, with its lowest 48 atoms held, in a cell of 1.24 nm² by 27.5 Å, with a dipole correction. Its k-mesh is 2×2 shifted for structures and 3×3 for energies, which are extrapolated from a Gaussian smearing of 0.2 eV. Each energy had a search for lower electronic states. rev-vdW-DF2's also tested for a magnet, and the other methods have spin only where it found one. Wavenumbers are with the slab held still, so by the reduced mass the stretch of a bond to one of its atoms is too low, by up to about half where that atom is much the lighter. Reactants and products are each at their lowest found, and apart, from runs that aren't among those timed here. For a metal complex that any cycle doses, a whole silane, H2, O2, O3 and N2O, that is only among the forms in which it lands from the gas. Free molecules and solids were relaxed in rev-vdW-DF2 too, in cells and meshes of their own, and each method has one cutoff for them and the slab. Atoms count as bonded within 1.22 times the sum of their covalent radii plus 0.1 Å, and hollows of different stacking aren't told apart.", "search": "The learned potential PET-MAD began 18 scans and 40 guesses with the bonds half made, and refined the lowest, which it also tried at 24 other places. Another learned potential climbed from 32 copies of the lowest tops. DFT tried 4 of the lowest paths, and a lower one may exist. Moves between sites and conformers are taken to be faster than the step. One calculator jumped between all these structures, which is the likely cause of any warning on its trajectory's energy.", "known_errors": ["Against 15 barriers of small molecules on Ru, Rh, Ir and NiAl, derived from measurements (three are those of functionals that match molecular beams, one of them RPBE), the mean absolute error was 0.41 eV (46% of the mean size) in rev-vdW-DF2, 0.50 (55%) in r²SCAN+rVV10, 0.35 (39%) in optB88-vdW and 0.16 (18%) in RPBE. On average rev-vdW-DF2 put the 7 from the gas 0.56 eV (77%) too low, the 5 splittings on the surface 0.29 eV (31%) too low and the 3 recombinations 0.28 eV (22%) too high. In rev-vdW-DF2, 29 differences between them of over 0.2 eV (0.87 on average) were 58% off, and 86% had the right sign. So rev-vdW-DF2 missed our pass mark (0.2 eV and 25%, with differences under 50% off and 85% right in sign). RPBE met it. Trends between faces are barely tested. No measured case had a halogen, a precursor or a large ligand, or was on Mo or a silicide.", "A random 162 steps were searched again on PET-MAD alone, about three times as hard and from another seed. In rev-vdW-DF2 its top was over 0.1 eV lower (about 14% of a typical barrier) in 24, and that much higher in 11. Only 10 of the lower ones were converged saddles that lead to the products, and those were at most 0.5 eV lower.", "As a test of the program alone, VASP made r²SCAN+rVV10 single points on the same structures for 1099 steps of smaller fragments without spin. Its barriers differed from our DFT code's by a mean 0.004 eV (0.6% of their mean size), and by at most 0.03."], "outcome": "The top is a saddle that was converged on DFT's forces, with a negative curvature along its mode. DFT relaxations from its two sides gave the structures before and after it. Those could stop at 0.05 eV/Å, so either may be a shelf and no true minimum.", "top_above_the_reactants_eV": {"rev-vdW-DF2": 1.49, "r²SCAN+rVV10": 1.56, "optB88-vdW": 1.53, "RPBE": 1.72, "range": "0.23 eV, 15% of their mean size (0.07 eV without RPBE)"}, "top_above_the_free_molecule_eV": {"rev-vdW-DF2": 1.2, "r²SCAN+rVV10": 1.22, "optB88-vdW": 1.15, "RPBE": 1.85, "range": "0.70 eV, 52% of their mean size (0.07 eV without RPBE)", "signs": "agree"}, "reaction_energy_eV": {"rev-vdW-DF2": -0.93, "r²SCAN+rVV10": -1.05, "optB88-vdW": -0.91, "RPBE": -0.89, "range": "0.16 eV, 17% of their mean size (0.14 eV without RPBE)", "signs": "agree"}, "rates": {"about": "By transition-state theory, at kT/h over the highest in free energy of the top and the two sides, with no tunnelling, diffusion or count of equivalent paths. Where two fragments meet, a constant is per site, and is to be multiplied by both coverages. The adsorbate's atoms vibrate harmonically on a rigid slab, with imaginary modes and those under 50 cm⁻¹ raised to that, which understates the entropy of what is loosely bound.", "°C": [200, 300, 400], "forward": {"rev-vdW-DF2_zero_point_change_to_the_top_eV": -0.05, "rev-vdW-DF2_prefactor_over_the_top_at_300_°C_per_s": "2.9e+11", "log10_rate_constant_per_s": {"rev-vdW-DF2": [-3.9, -1.2, 0.7], "r²SCAN+rVV10": [-4.6, -1.8, 0.2], "optB88-vdW": [-4.3, -1.5, 0.4], "RPBE": [-6.4, -3.2, -1.0], "range": [2.5, 2.0, 1.7], "range_without_RPBE": [0.7, 0.6, 0.5]}}, "backward": {"rev-vdW-DF2_zero_point_change_to_the_top_eV": -0.03, "rev-vdW-DF2_prefactor_over_the_top_at_300_°C_per_s": "1.5e+12", "log10_rate_constant_per_s": {"rev-vdW-DF2": [-13.3, -8.8, -5.7], "r²SCAN+rVV10": [-15.3, -10.5, -7.1], "optB88-vdW": [-13.5, -9.0, -5.8], "RPBE": [-15.4, -10.6, -7.2], "range": [2.1, 1.8, 1.5], "range_without_RPBE": [2.0, 1.7, 1.4]}}, "from_the_gas": {"about": "Of an ideal gas that is trapped at every collision, and then either leaves or takes this step, on 15 sites a nm².", "collisions_per_site_and_s_at_10_Pa": [8100.0, 7300.0, 6800.0], "log10_chance_per_collision": {"rev-vdW-DF2": [-16.8, -14.4, -12.7], "r²SCAN+rVV10": [-17.1, -14.7, -13.0], "optB88-vdW": [-16.3, -14.0, -12.4], "RPBE": [-23.7, -20.2, -17.6], "range": [7.4, 6.2, 5.2], "range_without_RPBE": [0.8, 0.7, 0.6]}}}, "in_rev-vdW-DF2": {"apart": {"SiF3CH3*": "no bond to the slab", "CH3*": "C to 1 Si", "SiF3*": "Si to 1 Si"}, "along_the_path": {"before": {"eV_against_the_top_on_the_structures_mesh": -1.55, "parting_C1–Si5_Å": 1.83, "bonded": "no bond to the slab"}, "top": {"eV_against_the_top_on_the_structures_mesh": 0.0, "parting_C1–Si5_Å": 2.23, "bonded": "Si to 1 Si"}, "after": {"eV_against_the_top_on_the_structures_mesh": -2.44, "parting_C1–Si5_Å": 4.4, "bonded": "C to 1 Si; Si to 1 Si"}}, "at_the_top": {"bonds_to_the_slab_Å": {"Si5–Si(s)": [2.46]}, "own_bonds_Å": {"C1–H2": 1.09, "C1–H3": 1.09, "C1–H4": 1.09, "C1–Si5": 2.23, "Si5–F6": 1.65, "Si5–F7": 1.61, "Si5–F8": 1.62}, "bader_charge_e": -0.32, "bader_charges_e": {"C1": -0.45, "H2": 0.03, "H3": 0.06, "H4": 0.04, "Si5": 2.56, "F6": -0.85, "F7": -0.85, "F8": -0.85}, "work_function_eV": {"clean": 4.63, "with_it": 5.43}, "largest_move_of_a_slab_atom_Å": 0.29, "wavenumbers_cm-1": "388i 25 55 61 112 125 154 246 256 328 335 370 412 643 725 749 787 847 893 1282 1382 2954 3109 3139", "structure_Å": "C1 0.00 0.00 2.10; H2 0.61 0.42 1.30; H3 -0.10 0.62 2.99; H4 -0.81 -0.70 1.91; Si5 1.55 -1.53 2.55; F6 2.67 -2.74 2.65; F7 0.54 -2.12 3.67; F8 2.49 -0.33 3.10; Si(s) 1.61 -2.00 0.13"}}, "notes": ["SiF3CH3* is taken as it lands from the gas, with no full bond from its Si to the slab. A form with one may be much lower, and may be the one in which it lands on another face.", "In RPBE the reactant lies above the free molecule at this structure, so that method's rates here mean little."], "run_times": ["a search for a fragment's poses with the learned potential PET-MAD (92 atoms): 1,030 s on 16 vCPUs (AMD EPYC).", "a search for a step's saddles with the learned potential PET-MAD (92 atoms): 2,839 s on 16 vCPUs (AMD EPYC).", "rev-vdW-DF2 search for a saddle and its ends in our DFT code, with the learned potential PET-MAD choosing the steps, 2 runs (92 atoms): 606 to 1,301 s each on 16 vCPUs (AMD EPYC).", "rev-vdW-DF2 relaxation of a slab in our DFT code (84 atoms): 26 s on 16 vCPUs (AMD EPYC).", "rev-vdW-DF2 single point on a slab in our DFT code, with a search for lower electronic states, 3 runs (84 to 92 atoms): 15 to 325 s each on 16 vCPUs (AMD EPYC).", "r²SCAN+rVV10 single point on a slab in our DFT code, with a search for lower electronic states, 2 runs (84 to 92 atoms): 90 to 169 s each on 16 vCPUs (AMD EPYC).", "optB88-vdW single point on a slab in our DFT code, with a search for lower electronic states, 2 runs (84 to 92 atoms): 30 to 72 s each on 16 vCPUs (AMD EPYC).", "RPBE single point on a slab in our DFT code, with a search for lower electronic states, 2 runs (84 to 92 atoms): 39 to 45 s each on 16 vCPUs (AMD EPYC, Intel Xeon).", "searches for saddles and their ends with a learned potential, and not DFT (92 atoms): 30 s on one shared H100.", "rev-vdW-DF2 force constants of an adsorbate by finite differences in our DFT code, 2 runs (92 atoms): 440 to 499 s each on 16 vCPUs (AMD EPYC)."]}